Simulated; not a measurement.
{"reaction": "[Pt(OH)₅(H₂O)]⁻ + 2 H⁺ + 2 e⁻ ⇌ [Pt(OH)₃(H₂O)]⁻ + 2 H₂O", "what": "Reduction of Pt(IV) with only water's ligands, at a net charge of −1, to Pt(II), with a proton for each electron", "about": "An equilibrium in water at 25 °C and infinite dilution, of the sort that decides what wet etches, cleans and polishes dissolve and keep in solution. A complex here has one central atom, and is given in its lowest form found, with whatever number of bound waters that has. Ions and ligands are crossed to fill series, so many of these species would really precipitate, polymerise or react further, or form too slowly to be seen, and none of that is considered.", "series": ["Reduction of M(IV) with only water's ligands, at a net charge of −1, to M(II), with a proton for each electron", "Reduction of Pt(IV) with only water's ligands, at a net charge of q, to Pt(II), with a proton for each electron"], "method": {"solvent": "There are two models of the water, both inside a continuum. The fuller one gives each solute 12 explicit outer waters, beyond any that are bound to its centre. The other has no outer waters. The continuum has no hydrogen bonds, and hydrates small or highly charged ions too weakly, so without outer waters a reaction that neutralises charge is often too favourable by many powers of ten.", "structures": "The learned potential OrbMol-v2, with a cheap continuum and corrections from DFT, searched the number of bound waters, the donors, the protons' places, the shape and the conformation. The lowest forms were then relaxed in B3LYP-D4 by PySCF, in C-PCM water with SMD's radii, with def2-SVP on H to F, def2-TZVP on heavier atoms (less the main groups' f functions), and diffuse functions on N, chalcogens and halogens. They were ranked by their free energy in ωB97M-V, the main method, less 8 kJ/mol for each bound water, which is our estimate of its gain from outer waters. The lowest was given outer waters, as were any close second and any likely form with one or two more bound waters, which may last only among outer ones. The lowest of those was then taken, by that method and the potential's vibrations, or by DFT's own where those were in doubt. It's used in every method. The model with no outer waters uses the form from which that cluster was begun, which needn't be its own lowest. Except under its clusters, a species is described below as it is with no outer waters.", "outer_waters": "The learned potential searched about 250 arrangements of the outer waters on that form, and B3LYP-D4 relaxed the whole of the likeliest cluster in which the solute keeps its protons and ligands. Its vibrations are from one-sided differences of DFT's forces, less the potential's estimate of their anharmonic error. A solute X has the chemical potential of X(H₂O)₁₂, less that of (H₂O)₁₂ at a twelfth of the liquid's concentration. One minimum so stands for the liquid's many arrangements. Bound waters may come off as it relaxes, which leaves more than 12 outer ones, and those further ones are subtracted at water's own chemical potential. The solute's conformation isn't searched again among the waters, so it may keep an inner hydrogen bond that they would really open. A free ligand, or an ion with only water's ligands, usually has the mean of two or three independent searches. Any CCSD(T) value with outer waters is ωB97M-V's, plus what CCSD(T) changes in the reaction without them, in which each proton is for this counted as H₃O⁺ less H₂O. There is none if a species has another form among the waters.", "free_energies": "All methods share the terms for nuclear motion: a rigid rotor with B3LYP-D4's unscaled harmonic vibrations, from differences of its forces, with Grimme's free-rotor entropy for modes under about 100 cm⁻¹. Small imaginary wavenumbers, which waters' nearly free turns often give, count as real. The terms include the spin's multiplicity and the symmetry number, which for a complex and its clusters is that of its donors on the nearest ideal polyhedron, halved if it's chiral and its ligand isn't. A linear complex has the whole molecule's, if that is larger. Other forms, conformers and orbital degeneracy aren't counted. Solutes are at 1 mol/L, and water is the pure liquid.", "stand_ins": "So it searched again, with a closed-shell element standing in for the centre, for the forms and outer waters of [Pt(OH)₅(H₂O)]⁻, and for the forms and outer waters of [Pt(OH)₃(H₂O)]⁻. DFT relaxed both results with the real element, and the second was taken if it was clearly lower or a new form.", "energies": "Final energies are single points by PySCF, in the def2-TZVPD basis with density fitting, in SMD's continuum of water at 25 °C, with SMD18's radii for Br and I and at least 2 Å for each metal. Elements past Kr have def2's scalar-relativistic core potentials, and there is no other relativity, no spin–orbit coupling and no counterpoise correction. The second continuum is C-PCM, with 1.2 times the van der Waals radii (1.32 Å for H, and at least 2.4 Å for metals) and no surface tensions. The values in a vacuum are on the same structures. There most ions with two or more negative charges don't bind their last electrons, which only the basis holds in. CCSD(T) is a composite estimate of its basis limit in a vacuum, with ωB97M-V's solvation energy added: Hartree–Fock in quadruple zeta, MP2's correlation extrapolated from triple and quadruple zeta (both by PySCF), and Psi4's DLPNO-CCSD(T) less its local MP2 in triple zeta, with its normal cut-offs, but for a tight one on pairs and looser ones on triples. The bases are jun-cc-pV(n+d)Z for H, B to F and Al to Cl, cc-pwCVnZ for the d block, and aug-cc-pwCVnZ less its highest diffuse shell for the heavier p block, with core potentials from Cu on. The d block's outer cores and the heavier p block's d shells are correlated, and other cores are frozen. On 14 small reactions of ours, the local approximation was 0.014 eV (0.6% of their mean size) from canonical CCSD(T) on average, and at most 0.04 eV (3%), and bound every complex a little too weakly. ωB97M-V was repeated in def2-QZVPPD, as a check of the basis. Psi4 repeated ωB97M-V as a second code, with PCMSolver's IEF-PCM on the same spheres, in the median of five tilings. It began from PySCF's orbitals in a small basis, and took from PySCF SMD's surface tensions and any core potentials' integrals.", "water": "With outer waters, a water molecule's chemical potential is the step from (H₂O)₁₂ to (H₂O)₁₃, by the means of about 16 searches of each. Without them, it's that of one molecule in the continuum, at 55.34 mol/L.", "electrons": "The electron is at the standard hydrogen electrode, with H₂ gas at 1 bar calculated in the same method.", "properties": "Charges, spins and Wiberg's bond orders are of ωB97M-V's orbitals in SMD, in intrinsic atomic orbitals that are built on the free atoms' Hartree–Fock orbitals. The frontier levels are that calculation's too, where the lowest empty one is often a diffuse state, and the dipole is about the centre of mass.", "tests": "Of 464 species that were searched again with twice the starts, 13 came out over 14 kJ/mol lower with outer waters, which is 2.5 powers of ten in a constant, and 13 as much higher. The largest fall was 25 kJ/mol. Of 925 searches of outer waters on ions that had several, 1 ended over 25 kJ/mol above their middle one, or the lower of two. Such a stray is left out, but wouldn't be noticed in a complex with a ligand, which nearly always has only one. In 189 reactions with no outer waters, ωB97M-V/def2-QZVPPD was 2.9 kJ/mol from the main method on average (4.2% of their free energies' mean size). In 189 reactions with no outer waters, ωB97M-V by Psi4 was 0.9 kJ/mol from the main method on average (1.3% of their free energies' mean size).", "runs": "The runs below include those on rival forms, whose warnings needn't apply to the forms that are used."}, "results": [{"model": "with 12 outer waters", "equation": "[Pt(OH)₅(H₂O)]⁻ + 2 H⁺ + 2 e⁻ ⇌ [Pt(OH)₃(H₂O)]⁻ + 2 H₂O", "known_error": "Against 76 potentials that were measured, or follow from measured constants, ωB97M-V's values with 12 outer waters were 0.20 V off on average (34% of their mean size), with a mean error of +0.12. The other methods' average misses were: PBE0-D3(BJ) 0.19, r²SCAN-D4 0.31, CCSD(T) 0.08 (on 12). Between like-charged cases that differ only in the ion or the ligand, the 104 changes were off by 35% of their measured mean size, and 96% of the 83 of 0.2 V or more had the right sign. Within one oxidation state, the 46 changes were off by 14% of their measured mean size, and 100% of the 35 of 0.2 V or more had the right sign. The check of ωB97M-V, whose marks were 0.3 V, 50% and 85%, was passed. For the 6 with this case's charges, the mean error was +0.17, with a standard deviation of 0.39. For the 47 with only water's ligands, the mean error was +0.14, with a standard deviation of 0.27. Too few have this ion to give an error for those.", "scatter": "Independent searches of one solute's outer waters scatter by about 6 kJ/mol, which here is a standard deviation of about 0.02 in the value.", "standard potential against the hydrogen electrode, in V": {"ωB97M-V": 0.84, "PBE0-D3(BJ)": 0.84, "r²SCAN-D4": 0.57, "CCSD(T)": 0.82}, "agreement": "The 4 methods agree in sign, and span 0.27, or 32% of ωB97M-V's value. They share the structures and the model of the water, whose errors aren't in that spread."}, {"model": "with no outer waters", "equation": "[Pt(OH)₅(H₂O)]⁻ + 2 H⁺ + 2 e⁻ ⇌ [Pt(OH)₃(H₂O)]⁻ + 2 H₂O", "known_error": "Against 76 potentials that were measured, or follow from measured constants, ωB97M-V's values with no outer waters were 0.47 V off on average (83% of their mean size), with a mean error of +0.43. The other methods' average misses were: PBE0-D3(BJ) 0.36, r²SCAN-D4 0.27, LC-ωPBE-D3(BJ) 0.44, CCSD(T) 0.29 (on 12). Between like-charged cases that differ only in the ion or the ligand, the 104 changes were off by 29% of their measured mean size, and 99% of the 83 of 0.2 V or more had the right sign. Within one oxidation state, the 46 changes were off by 18% of their measured mean size, and 100% of the 35 of 0.2 V or more had the right sign. The check of ωB97M-V, whose marks were 0.3 V, 50% and 85%, was missed. For the 6 with this case's charges, the mean error was +0.29, with a standard deviation of 0.45. For the 47 with only water's ligands, the mean error was +0.43, with a standard deviation of 0.37. Too few have this ion to give an error for those.", "standard potential against the hydrogen electrode, in V": {"ωB97M-V": 0.93, "PBE0-D3(BJ)": 0.9, "r²SCAN-D4": 0.64, "LC-ωPBE-D3(BJ)": 0.91, "CCSD(T)": 0.91}, "agreement": "The 5 methods agree in sign, and span 0.29, or 31% of ωB97M-V's value. They share the structures and the model of the water, whose errors aren't in that spread.", "in_another_continuum": {"ωB97M-V in C-PCM": 0.92}, "repeats": {"ωB97M-V": 0.933, "ωB97M-V/def2-QZVPPD": 0.951, "ωB97M-V by Psi4": 0.938}}], "change_per_unit_of_pH_V": -0.059, "free_energy's_parts_kJ_per_mol, with H₂ as the reductant": {"ωB97M-V energy in a vacuum": -106.0, "ωB97M-V SMD solvation": -63.6, "B3LYP-D4 nuclear motion, with spin and symmetry": -10.5, "total with no outer waters": -180.1, "ωB97M-V change to the model with outer waters": 18.1, "total with 12 outer waters": -162.1}, "species": [{"species": "[Pt(OH)₅(H₂O)]⁻", "spin": "singlet", "spins_tried": ["singlet"], "coordination_number": 6, "shape": "octahedral", "opposite_each_other": ["H₂O and OH", "OH and OH", "OH and OH"], "bonds_to_the_centre": [{"donor": "OH", "B3LYP-D4_lengths_Å": [1.967, 2.017, 2.018, 2.021, 2.022], "ωB97M-V_bond_orders": [0.6, 0.46, 0.46, 0.45, 0.45]}, {"donor": "H₂O", "B3LYP-D4_lengths_Å": [2.113], "ωB97M-V_bond_orders": [0.27]}], "ωB97M-V_charges_e": {"Pt": 1.73, "OH, on average": -0.58, "H₂O": 0.19}, "most_positive_proton": {"on": "O", "ωB97M-V_charge_e": 0.442, "B3LYP-D4_bond_length_Å": 0.975}, "ωB97M-V_levels_eV": {"highest filled": -9.374, "lowest empty": 0.712}, "ωB97M-V_dipole_D": 5.71, "ωB97M-V_SMD_solvation_energy_kJ_per_mol": -351.9, "CCSD_T1_diagnostic": 0.0186, "B3LYP-D4_zero_point_energy_kJ_per_mol": 240.1, "symmetry_number": 4, "searched": {"relaxations by the learned potential": 528, "constitutions ranked by DFT": 13, "forms that DFT began to relax": 14}, "B3LYP-D4_harmonic_wavenumbers_cm⁻¹": "47i 93 141 170 176 193 209 216 220 226 235 240 246 250 285 399 516 516 548 552 601 661 767 912 932 944 958 1026 1589 3685 3743 3757 3766 3768 3777 3781", "B3LYP-D4_atoms_Å": "Pt 0.000 0.000 0.000; O 1.366 -1.284 -0.759; O -0.813 -1.526 1.046; O 0.890 1.520 -0.985; O -1.353 1.277 0.778; O -1.191 -0.315 -1.533; O 1.319 0.352 1.613; H 1.069 -2.169 -0.499; H -1.720 -1.262 1.264; H 0.488 1.527 -1.868; H -1.119 2.146 0.416; H -1.976 0.226 -1.341; H 0.936 -0.002 2.437; H 2.134 -0.164 1.464", "its_clusters_with_outer_waters": [{"hydrogen_bonds_given_to_the_outer_waters": 7, "hydrogen_bonds_taken_from_them": 10, "ωB97M-V_charge_on_them_e": -0.49, "B3LYP-D4_bonds_to_the_centre_Å": {"OH": [1.991, 2.025, 2.026, 2.026, 2.028], "H₂O": [2.08]}, "ωB97M-V_chemical_potential_less_that_with_no_outer_waters_kJ_per_mol": -39.6}, {"hydrogen_bonds_given_to_the_outer_waters": 6, "hydrogen_bonds_taken_from_them": 9, "ωB97M-V_charge_on_them_e": -0.45, "B3LYP-D4_bonds_to_the_centre_Å": {"OH": [1.978, 2.016, 2.026, 2.029, 2.03], "H₂O": [2.092]}, "ωB97M-V_chemical_potential_less_that_with_no_outer_waters_kJ_per_mol": -39.4}, {"hydrogen_bonds_given_to_the_outer_waters": 6, "hydrogen_bonds_taken_from_them": 10, "ωB97M-V_charge_on_them_e": -0.49, "B3LYP-D4_bonds_to_the_centre_Å": {"OH": [1.983, 2.021, 2.026, 2.028, 2.028], "H₂O": [2.08]}, "ωB97M-V_chemical_potential_less_that_with_no_outer_waters_kJ_per_mol": -33.9}], "the_first_cluster's_B3LYP-D4_atoms_Å": "Pt 0.000 0.000 0.000; O 1.152 -1.360 -0.963; O -0.972 -1.483 0.979; O 1.054 1.462 -0.924; O -1.128 1.373 0.978; O -1.298 -0.093 -1.507; O 1.383 0.134 1.547; H 0.752 -2.240 -0.836; H -1.943 -1.330 0.934; H 0.773 1.482 -1.861; H -0.699 2.244 0.851; H -2.109 0.373 -1.231; H 1.020 -0.346 2.353; H 2.235 -0.324 1.268; O 0.460 3.705 0.363; H 0.743 2.940 -0.214; H 0.002 4.315 -0.234; O 0.036 -1.146 3.426; H -0.505 -0.373 3.710; H -0.439 -1.438 2.600; O 1.690 -1.099 -3.605; H 1.510 -1.188 -2.632; H 1.078 -1.750 -4.018; O -0.222 -2.899 -4.588; H -0.860 -2.786 -3.834; H -0.686 -2.552 -5.364; O -1.862 -2.580 -2.440; H -1.681 -1.666 -2.098; H -1.470 -3.158 -1.751; O 3.731 1.383 -0.933; H 4.024 2.123 -0.382; H 2.733 1.432 -0.925; O 3.443 -1.038 0.383; H 3.752 -0.210 -0.054; H 2.696 -1.328 -0.207; O -0.475 -3.722 -0.304; H -0.713 -2.951 0.294; H -0.425 -4.507 0.260; O -3.499 1.255 -0.134; H -2.641 1.448 0.350; H -4.018 2.072 -0.131; O -0.014 1.102 -3.602; H 0.646 0.385 -3.748; H -0.626 0.692 -2.943; O -3.784 -1.237 0.914; H -4.135 -1.205 1.816; H -3.851 -0.310 0.580; O -1.502 1.154 3.623; H -2.447 0.986 3.755; H -1.388 1.233 2.634"}, {"species": "[Pt(OH)₃(H₂O)]⁻", "spin": "singlet", "spins_tried": ["singlet"], "coordination_number": 4, "shape": "square planar", "opposite_each_other": ["H₂O and OH", "OH and OH"], "bonds_to_the_centre": [{"donor": "OH", "B3LYP-D4_lengths_Å": [1.993, 2.039, 2.039], "ωB97M-V_bond_orders": [0.53, 0.43, 0.43]}, {"donor": "H₂O", "B3LYP-D4_lengths_Å": [2.12], "ωB97M-V_bond_orders": [0.26]}], "ωB97M-V_charges_e": {"Pt": 0.81, "OH, on average": -0.66, "H₂O": 0.17}, "most_positive_proton": {"on": "O", "ωB97M-V_charge_e": 0.442, "B3LYP-D4_bond_length_Å": 0.973}, "ωB97M-V_levels_eV": {"highest filled": -8.233, "lowest empty": 0.882}, "ωB97M-V_dipole_D": 8.0, "ωB97M-V_SMD_solvation_energy_kJ_per_mol": -353.9, "CCSD_T1_diagnostic": 0.0187, "B3LYP-D4_zero_point_energy_kJ_per_mol": 166.3, "symmetry_number": 2, "searched": {"relaxations by the learned potential": 523, "constitutions ranked by DFT": 8, "forms that DFT began to relax": 14}, "B3LYP-D4_harmonic_wavenumbers_cm⁻¹": "22i 132 158 176 184 201 204 214 237 391 480 520 554 590 708 834 863 928 1581 3707 3767 3779 3783 3787", "B3LYP-D4_atoms_Å": "Pt 0.000 0.000 0.000; O -0.555 -1.275 -1.492; O 0.779 1.293 -1.301; O 0.484 1.254 1.534; O -0.852 -1.333 1.411; H -0.203 -1.630 2.071; H 0.657 0.897 -2.178; H 0.945 2.015 1.152; H 0.222 -1.813 -1.705; H -1.145 -2.142 0.954", "its_clusters_with_outer_waters": [{"hydrogen_bonds_given_to_the_outer_waters": 5, "hydrogen_bonds_taken_from_them": 6, "ωB97M-V_charge_on_them_e": -0.36, "B3LYP-D4_bonds_to_the_centre_Å": {"OH": [2.011, 2.046, 2.048], "H₂O": [2.097]}, "ωB97M-V_chemical_potential_less_that_with_no_outer_waters_kJ_per_mol": -38.5}, {"hydrogen_bonds_given_to_the_outer_waters": 5, "hydrogen_bonds_taken_from_them": 6, "ωB97M-V_charge_on_them_e": -0.34, "B3LYP-D4_bonds_to_the_centre_Å": {"OH": [2.013, 2.037, 2.054], "H₂O": [2.095]}, "ωB97M-V_chemical_potential_less_that_with_no_outer_waters_kJ_per_mol": -36.3}, {"hydrogen_bonds_given_to_the_outer_waters": 5, "hydrogen_bonds_taken_from_them": 6, "ωB97M-V_charge_on_them_e": -0.39, "B3LYP-D4_bonds_to_the_centre_Å": {"OH": [2.017, 2.043, 2.044], "H₂O": [2.09]}, "ωB97M-V_chemical_potential_less_that_with_no_outer_waters_kJ_per_mol": -38.0}], "the_first_cluster's_B3LYP-D4_atoms_Å": "Pt 0.000 0.000 0.000; O -0.881 -1.082 -1.497; O 0.734 1.393 -1.252; O 0.779 1.045 1.579; O -0.772 -1.406 1.351; H -0.186 -1.436 2.156; H 0.553 1.136 -2.177; H 1.578 1.508 1.268; H -0.537 -0.796 -2.362; H -0.768 -2.300 0.918; O 2.962 2.319 -0.054; H 2.734 3.268 0.040; H 2.227 1.959 -0.616; O -3.484 1.306 0.986; H -3.413 0.834 0.119; H -4.248 1.894 0.888; O -1.266 2.749 1.846; H -0.490 2.117 1.804; H -2.042 2.220 1.544; O -1.610 3.651 4.405; H -1.489 3.298 3.488; H -1.596 2.867 4.973; O -0.905 -3.460 -0.384; H -0.080 -3.948 -0.531; H -0.851 -2.655 -0.981; O -2.379 4.129 -2.378; H -2.084 4.822 -2.987; H -1.636 4.021 -1.726; O -2.634 1.642 -3.565; H -2.955 1.073 -2.827; H -2.545 2.542 -3.167; O 0.876 -0.848 3.383; H 0.988 -0.055 2.770; H 1.733 -1.301 3.380; O -0.168 0.524 -3.807; H 0.195 0.629 -4.699; H -1.055 0.971 -3.814; O -0.380 3.707 -0.600; H 0.023 2.833 -0.896; H -0.772 3.486 0.279; O 1.931 4.965 0.151; H 1.063 4.597 -0.157; H 2.219 5.557 -0.560; O -3.273 -0.019 -1.423; H -2.377 -0.492 -1.450; H -3.943 -0.704 -1.562"}], "run_times": ["a search by a learned potential (OrbMol-v2, with a cheap continuum), with single points by B3LYP-D4 in C-PCM water in PySCF, 3 runs (3 to 14 atoms): 18 to 126 s each on 8 vCPUs (AMD EPYC).", "relaxation of the likeliest forms by B3LYP-D4 in C-PCM water, in PySCF, 2 runs (14 atoms): 156 to 304 s each on 8 vCPUs (AMD EPYC).", "a search by a learned potential (OrbMol-v2, with a cheap continuum), with single points and forces by B3LYP-D4 in C-PCM water in PySCF, 2 runs (10 to 14 atoms): 81 to 117 s each on 8 vCPUs (AMD EPYC, Intel Xeon).", "a search by a learned potential (OrbMol-v2, with a cheap continuum and a closed-shell stand-in for the centre), with single points by B3LYP-D4 in C-PCM water in PySCF, 2 runs (7 to 11 atoms): 51 to 112 s each on 8 vCPUs (AMD EPYC, Intel Xeon).", "relaxation of the likeliest forms by B3LYP-D4 in C-PCM water, in PySCF, 5 runs (3 to 11 atoms): 17 to 622 s each on 4 vCPUs (AMD EPYC, Intel Xeon).", "a search by a learned potential (OrbMol-v2, with a cheap continuum and a closed-shell stand-in for the centre), with single points and forces by B3LYP-D4 in C-PCM water in PySCF, 2 runs (10 to 14 atoms): 102 to 156 s each on 8 vCPUs (AMD EPYC, Intel Xeon).", "vibrations by B3LYP-D4 in C-PCM water, in PySCF, 3 runs (2 to 10 atoms): 5 to 144 s each on 4 vCPUs (AMD EPYC).", "def2-TZVPD single points in PySCF, in four functionals in SMD water, and in ωB97M-V also in C-PCM and a vacuum, 13 runs (2 to 14 atoms): 5 to 393 s each on 4 vCPUs (AMD EPYC, Intel Xeon).", "vibrations by B3LYP-D4 in C-PCM water, in PySCF (14 atoms): 120 s on 16 vCPUs (AMD EPYC).", "a search of outer waters by a learned potential (OrbMol-v2, with a cheap continuum), 6 runs (46 to 50 atoms): 715 to 1,019 s each on 32 vCPUs (AMD EPYC).", "relaxation with outer waters by B3LYP-D4 in C-PCM water, in PySCF, 12 runs (46 to 50 atoms): 435 to 958 s each on 16 vCPUs (AMD EPYC, Intel Xeon).", "a search of outer waters by a learned potential (OrbMol-v2, with a cheap continuum), with a closed-shell stand-in for the centre, 6 runs (46 to 50 atoms): 805 to 1,304 s each on 32 vCPUs (AMD EPYC, Intel Xeon).", "vibrations with outer waters by B3LYP-D4 in C-PCM water, in PySCF, 9 runs (46 to 50 atoms): 1,340 to 2,304 s each on 32 vCPUs (AMD EPYC, Intel Xeon).", "def2-TZVPD single points in PySCF, in three functionals in SMD water, 6 runs (46 to 50 atoms): 718 to 1,106 s each on 16 vCPUs (AMD EPYC, Intel Xeon).", "relaxation by B3LYP-D4 in C-PCM water, in PySCF (2 atoms): 17 s on 4 vCPUs (AMD EPYC).", "ωB97M-V/def2-QZVPPD single point in SMD water, in PySCF, 4 runs (2 to 14 atoms): 5 to 183 s each on 4 vCPUs (AMD EPYC)."]}